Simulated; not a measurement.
{"formula": "CuAuF5", "space_group": "P-1", "property": "surface energy and band edges", "of": {"face": "(0 1 1)", "termination": "F, with F at 0.88 Å and CuAuF at 1.52 Å beneath it as cut"}, "method": {"name": "r²SCAN on a slab, with HSE06 for the band edges that are marked so", "program": "dft", "known_error": "Magnets with a gap are untested, and on ten faces of other crystals ionisation energies were on average 0.8 eV too low in r²SCAN and 0.4 eV off in HSE06, and up to 1.7 and 1.1 too low."}, "notes": ["The slab was started in the crystal's magnetic order, and no other was tried at the face.", "The band edges are the crystal's own, and leave out the face's states in the gap.", "The moments are sizes, for each element's outermost atoms, however deep those lie. Each is within a sphere whose radius is about 0.4 of its atom's shortest bond, so a change in that bond at the face changes the value by that alone.", "The cut breaks 7.3 Cu–F (2.11 Å) bonds per nm², for the two new faces together.", "The slab's atoms weren't shaken in DFT, so any distortion that orders the orbitals at the face may have been missed. In our tests with a U on six faces whose ions have a choice of orbitals, shaking lowered two surface energies, by 12 and 23%.", "The slab is bare and stoichiometric. A learned potential (PET-OMat) chose its cut and starting positions, from which r²SCAN relaxed it, with its middle held. A reconstruction may have been missed.", "The values leave out spin–orbit coupling.", "The remaining notes are on the crystal's structure and ground state.", "r²SCAN can choose the wrong magnetic order, or give one to a crystal that really has none."], "caution": "The crystal's structure or ground state is in some doubt; see the notes after the results.", "structure": {"cell": {"a": 3.718, "b": 4.991, "c": 5.494, "alpha": 89.95, "beta": 83.06, "gamma": 71.27}, "sites": [["Cu", "1a", 0, 0, 0], ["Au", "1g", 0, 0.5, 0.5], ["F", "1d", 0.5, 0, 0], ["F", "2i", 0.1414, 0.6356, 0.1831], ["F", "2i", 0.1768, 0.7737, 0.6598]], "relaxed_in": "r²SCAN", "starting_structure": "a measured one from the Crystallography Open Database", "slab": {"atoms": 70, "thickness_A": 17.5, "surface_cell": {"a": 7.42, "b": 7.44, "gamma": 82.7}}}, "values": {"surface_energy_J_per_m2": 0.26, "ionisation_energy_eV": 7.81, "electron_affinity_eV": 7.03, "ionisation_energy_hse06_eV": 9.46, "electron_affinity_hse06_eV": 6.21, "gap_at_face_eV": 0.64, "empty_surface_states_below_conduction_bottom_eV": 0.14, "tensile_surface_stress_averaged_over_directions_N_per_m": 0.8, "outer_atoms_move_out_from_slab_middle_A": {"F": -0.03}, "moment_within_spheres_of_topmost_atoms_μB": {"Cu": 0.73}, "their_moment_within_spheres_in_the_crystal_μB": {"Cu": 0.75}}, "ground_state": {"method": "r²SCAN", "program": "dft", "energy_above_hull_meV_per_atom": 0, "magnetic_order": "antiferromagnetic"}, "notes_on_the_results": {"notes": ["The remaining notes are on the crystal's structure and ground state.", "Without a U, the gap in r²SCAN of a compound with moments on an open d shell can be several times too narrow."]}, "run_times": {"this_property": ["The learned potential PET-OMat, first guess at the structure, which DFT may not use (14 atoms): 8 s on 4 vCPUs (AMD EPYC).", "The learned potential PET-OMat, screening and relaxations of candidate slabs, 4 runs: from 63 s (at most 96 atoms, 1 face) to 7.3 min (at most 96 atoms, 13 faces) on 16 vCPUs (AMD EPYC), summing to 13 min.", "r²SCAN relaxation in a fixed cell, 6 runs (spin-polarised, cell with vacuum): from 57 s (42 atoms, 9 k-points, 5 steps) to 3.3 min (70 atoms, 16 k-points, 5 steps) on 16 vCPUs (AMD EPYC), summing to 10 min.", "r²SCAN single point, 12 runs (spin-polarised): from 12 s (14 atoms, 160 k-points) to 2.8 min (70 atoms, 25 k-points, cell with vacuum) on 16 vCPUs (AMD EPYC), summing to 11 min.", "r²SCAN single point with band energies, 4 runs (spin-polarised): from 11 s (14 atoms, 120 k-points, bands at 1 k-point) to 5.0 min (70 atoms, 25 k-points, bands at 20 k-points, cell with vacuum) on 16 vCPUs (AMD EPYC), summing to 10 min.", "r²SCAN single point with band energies (14 atoms, 36 k-points, bands at 1 k-point, spin-polarised): 14 s on 4 vCPUs (AMD EPYC).", "HSE06 single point with band energies (14 atoms, 36 k-points, bands at 1 k-point, spin-polarised): 33 s on 16 vCPUs (AMD EPYC).", "HSE06 single point, 3 runs (42 atoms, 9 k-points, spin-polarised, cell with vacuum): 43 to 56 min each on 16 vCPUs (AMD EPYC), summing to 2.4 h.", "Together these used 51 vCPU-hours.", "These runs were for 3 cuts of its faces together."]}}